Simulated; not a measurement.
{"material": "amorphous In₇₄Mg₂₆ oxide", "family": "amorphous oxide semiconductors", "design": {"base": "In", "second": "Mg", "second_percent": 26, "third": null, "third_percent": 0, "fourth": null, "fourth_percent": 0}, "nominal_atomic_percent": {"In": 31.22, "Mg": 10.97, "O": 57.81}, "method": "One cell of this glass, which learned potentials quenched from the melt and DFT then relaxed. One cell's values scatter about the glass's. Springs kept the hot anions from pairing. So fast a quench leaves more disorder than a real glass has, and the composition may really crystallise or unmix. VASP then calculated the cells in r²SCAN+rVV10 at one k-point, without spin. A cell counts as relaxed if no force is over 0.15 eV/Å. A learned potential proposes how the ions follow a strain or a field, and directions in which it slides are pinned. That can leave one cell's modulus a fifth too high. The moduli are Voigt's averages, an upper bound. Neighbours are counted within 1.32 times the cation's usual distance to its three nearest anions, and their means are over the cations. The mean bond length averages each kind of bond's median. The formation energy is from the elements' crystals and molecules, whose runs had their own cutoff and k-meshes, with no correction. The electrons' responses are plain r²SCAN's. ε∞ is from our DFT code, by perturbation theory on a 3×3×3 mesh, with the cells as VASP had relaxed them. The ions' part of κ is VASP's, with Born charges from a finite field at one k-point. The spectrum is VASP's, of independent electrons on a 3×3×3 mesh, with the empty bands raised by HSE06's shift. Tauc's line is fitted where α is 30,000 to 200,000 per cm, and no gap is given where it ends well below the cells' lowest transitions. The index is at 633 nm, from our DFT code's ε∞, with that spectrum's dispersion.", "check_against_measurements": {"summary": "Against measurements on dense films and bulk glasses of oxides and oxynitrides, this method's mean error, and its root-mean-square error in a change, were: density 1% low and 5% (45 cases); Young's modulus 18% low and 21% (29 cases); index 1% high and 3% (34 cases); dielectric constant κ 3% low and 37% (76 cases); Tauc gap 13% low and 23% (31 cases, and 1 with no value). Over amorphous materials of all sorts, they were 1% high and 2% for 50 bond lengths, and 1% high and 13% for 53 coordination numbers. No formation energy or thermal conductivity was compared. Those cases had ε∞ from VASP's finite field at one k-point, so the index and κ with our DFT code's ε∞ haven't been compared with measurements.", "properties": {"density": {"bar": "met", "least_change_taken_as_resolved": "12%"}, "Young's modulus": {"bar": "missed, with an error in a change of 21% (23% among films), against a bar of 11% and 64% for predicting no change", "least_change_taken_as_resolved": "26%"}, "refractive index": {"bar": "missed, with an error in a change of 4.1% among films, against a bar of 3.5% and 19% for predicting no change", "least_change_taken_as_resolved": "7%"}, "dielectric constant κ": {"bar": "missed, with an error in a change of 37% (45% among films), against a bar of 15% and 90% for predicting no change", "least_change_taken_as_resolved": "57%"}, "mean bond length": {"bar": "missed, with an error in a change of 2.7% among films, against a bar of 2% and 22% for predicting no change", "least_change_taken_as_resolved": "4%"}, "mean coordination number": {"bar": "missed, with an error in a change of 13% (15% among films), against a bar of 10% and 69% for predicting no change", "least_change_taken_as_resolved": "17%"}}}, "atoms_in_the_cell": {"In": 30, "Mg": 11, "O": 56}, "density_g_per_cm3": 6.12, "youngs_modulus_gpa": 87.896, "mean_coordination": 5.341, "mean_bond_length_angstrom": 2.131, "formation_energy_ev_per_atom": -2.006, "static_dielectric_constant": 16.722, "refractive_index": 2.132, "bulk_modulus_gpa": 96.988, "shear_modulus_gpa": 32.579, "electronic_dielectric_constant": 4.253, "hse06_gap_between_levels_at_gamma_ev": 2.143, "failures": [], "structure_from_the_learned_potential": {"cubic_cell_side_angstrom": 10.82, "positions_angstrom": {"In": [[1.869, 7.221, 7.16], [1.12, 1.316, 6.551], [3.01, 2.442, 3.775], [3.98, 6.67, 4.024], [7.02, 9.48, 6.65], [5.51, 10.76, 3.438], [6.284, 3.349, 3.422], [0.926, 4.969, 4.584], [1.356, 7.878, 2.097], [2.493, 0.444, 1.006], [4.116, 4.481, 6.296], [8.603, 3.173, 7.07], [0.198, 2.976, 1.556], [8.212, 3.582, 0.009], [7.448, 5.714, 5.519], [10.118, 9.4, 8.257], [8.976, 8.744, 0.261], [5.34, 1.415, 0.598], [5.696, 9.429, 9.942], [10.78, 1.436, 9.587], [7.77, 8.446, 3.187], [2.748, 9.685, 4.859], [9.137, 5.735, 2.238], [3.501, 4.748, 1.474], [3.457, 6.441, 9.705], [5.076, 1.396, 6.606], [0.283, 6.185, 10.384], [5.767, 4.062, 8.826], [7.851, 6.703, 8.656], [10.285, 8.239, 4.939]], "Mg": [[0.106, 0.086, 3.007], [3.031, 10.301, 8.384], [2.855, 2.706, 9.384], [4.795, 7.758, 7.315], [8.392, 0.831, 1.945], [8.712, 0.455, 5.297], [4.596, 8.33, 1.757], [6.352, 6.094, 0.899], [7.817, 0.918, 8.997], [0.907, 4.358, 7.407], [9.711, 2.946, 4.524]], "O": [[4.675, 5.849, 7.974], [1.446, 1.608, 2.575], [8.548, 10.565, 7.44], [0.968, 10.728, 8.214], [7.552, 4.947, 7.482], [9.673, 10.47, 9.988], [4.153, 3.016, 7.795], [2.159, 6.409, 0.674], [8.524, 9.325, 4.979], [2.76, 4.838, 3.456], [6.441, 0.255, 5.355], [7.369, 4.488, 1.936], [3.58, 0.797, 9.935], [2.234, 5.376, 6.223], [3.137, 0.325, 6.554], [3.585, 0.415, 3.824], [7.508, 8.551, 9.469], [9.066, 2.564, 9.043], [4.828, 6.238, 2.115], [1.466, 5.766, 8.74], [3.117, 8.339, 3.084], [1.218, 2.651, 8.214], [9.787, 7.462, 9.364], [0.697, 10.029, 4.716], [3.802, 4.379, 10.266], [10.03, 4.653, 0.452], [6.76, 2.128, 7.656], [7.76, 7.29, 1.43], [9.392, 1.986, 0.783], [4.942, 7.659, 10.726], [0.785, 7.006, 3.985], [4.495, 10.361, 1.343], [6.594, 1.424, 2.475], [5.763, 8.709, 3.376], [4.348, 2.873, 2.079], [1.569, 2.874, 5.205], [10.405, 4.214, 3.136], [0.007, 7.996, 6.882], [6.336, 2.836, 10.377], [3.048, 8.237, 8.542], [8.94, 9.788, 2.086], [3.485, 7.918, 5.786], [7.093, 5.352, 10.054], [1.462, 2.218, 0.029], [5.412, 5.51, 4.969], [7.809, 3.667, 4.877], [10.374, 7.283, 1.273], [9.869, 1.77, 6.163], [6.817, 7.443, 6.798], [6.831, 0.182, 10.571], [10.23, 4.547, 6.129], [1.09, 9.872, 1.553], [4.77, 2.843, 4.986], [5.237, 9.714, 7.876], [8.674, 6.716, 4.131], [9.409, 1.234, 3.582]]}}, "structure_relaxed_by_dft": {"cubic_cell_side_angstrom": 10.773, "positions_angstrom": {"In": [[1.881, 7.21, 7.13], [1.123, 1.327, 6.542], [2.984, 2.427, 3.762], [3.957, 6.633, 4.029], [7.004, 9.452, 6.673], [5.491, 10.705, 3.435], [6.236, 3.371, 3.43], [0.906, 4.938, 4.594], [1.337, 7.847, 2.084], [2.522, 0.45, 1.075], [4.074, 4.416, 6.256], [8.588, 3.167, 7.043], [0.217, 2.984, 1.564], [8.204, 3.577, 0.0], [7.409, 5.698, 5.51], [10.102, 9.381, 8.222], [8.904, 8.736, 0.249], [5.335, 1.435, 0.603], [5.646, 9.439, 9.978], [10.773, 1.449, 9.583], [7.728, 8.419, 3.189], [2.717, 9.649, 4.798], [9.092, 5.724, 2.226], [3.456, 4.72, 1.461], [3.452, 6.405, 9.66], [5.072, 1.358, 6.625], [0.277, 6.185, 10.335], [5.759, 4.051, 8.777], [7.799, 6.69, 8.627], [10.235, 8.19, 4.911]], "Mg": [[0.02, 0.056, 2.94], [3.046, 10.265, 8.342], [2.878, 2.701, 9.366], [4.778, 7.75, 7.308], [8.301, 0.815, 1.867], [8.687, 0.445, 5.282], [4.586, 8.248, 1.755], [6.309, 6.066, 0.887], [7.823, 0.916, 9.005], [0.91, 4.358, 7.408], [9.592, 2.92, 4.445]], "O": [[4.645, 5.818, 7.911], [1.38, 1.594, 2.616], [8.55, 10.558, 7.396], [1.006, 10.69, 8.198], [7.506, 4.928, 7.465], [9.631, 10.45, 9.941], [4.145, 2.977, 7.774], [2.147, 6.376, 0.673], [8.478, 9.271, 4.987], [2.727, 4.792, 3.44], [6.398, 0.232, 5.345], [7.341, 4.469, 1.929], [3.608, 0.808, 9.912], [2.234, 5.379, 6.201], [3.117, 0.31, 6.471], [3.524, 0.382, 3.646], [7.442, 8.566, 9.381], [9.07, 2.574, 9.002], [4.803, 6.182, 2.122], [1.474, 5.765, 8.715], [3.096, 8.291, 3.061], [1.232, 2.655, 8.213], [9.728, 7.446, 9.312], [0.667, 9.97, 4.645], [3.827, 4.36, 10.217], [10.011, 4.641, 0.453], [6.765, 2.104, 7.631], [7.692, 7.297, 1.414], [9.389, 1.97, 0.769], [4.949, 7.588, 10.673], [0.783, 6.958, 3.963], [4.543, 10.237, 1.258], [6.539, 1.447, 2.482], [5.714, 8.64, 3.407], [4.28, 2.834, 2.033], [1.652, 2.906, 5.265], [10.345, 4.206, 3.139], [0.032, 7.988, 6.85], [6.355, 2.795, 10.295], [3.059, 8.217, 8.52], [8.94, 9.747, 2.099], [3.49, 7.906, 5.764], [7.081, 5.332, 10.022], [1.521, 2.24, 0.073], [5.396, 5.419, 4.911], [7.769, 3.66, 4.877], [10.309, 7.266, 1.264], [9.861, 1.786, 6.095], [6.761, 7.418, 6.771], [6.905, 0.176, 10.643], [10.177, 4.58, 6.154], [1.082, 9.829, 1.489], [4.755, 2.774, 4.962], [5.208, 9.761, 7.889], [8.636, 6.684, 4.116], [9.298, 1.222, 3.541]]}}, "run_times": ["melt and quench on the learned potential PET-MAD-S 1.6, 2 runs (97 atoms): 2,292 to 3,904 s each on 16 vCPUs (AMD EPYC, Intel Xeon).", "r²SCAN response to a field in our DFT code, 4 runs (97 to 102 atoms): 27 to 29 s each on one H100."]}